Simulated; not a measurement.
{"formula": "NbMoFe4", "space_group": "F-43m", "property": "magnetic ground state among collinear orders", "method": {"name": "r²SCAN", "program": "dft", "known_error": "On metals of V to Ni other than oxides and halides in our tests, it told rightly whether a magnet has a net moment or is an antiferromagnet in 82 of 96, made strong magnets' net moments 14% too large on average, and gave moments to 13 of 22 that have no magnetic order. Its competing phases and elements may have used any of our builds. Put on one zero, their energies agreed within 0.13 meV per atom in nine of ten, but about one magnetic run in fifty ended in another state."}, "notes": ["The moments are spins alone, and a site's is that within a sphere whose radius is about 0.4 of its atom's shortest bond.", "The polarisation is averaged over about 0.1 eV.", "Moments that are too large can reverse the polarisation's sign, as they do in iron.", "r²SCAN puts the magnetic metals Cr, Fe and Co too low in energy beside many of their compounds, so one that has been made can seem unstable, most of all where that element is among its competing phases.", "In our tests r²SCAN made most magnetic metals' net moments too large, a few by over half. A weak moment can be several times too large, and even a large one may not be real."], "caution": "Some of these results are doubtful; see the notes after them.", "values": {"magnetic_order": "ferromagnetic", "kind_of_order_is_decided_in_this_method": true, "net_moment_μB_per_formula_unit": 9.86, "magnetisation_T": 1.44, "site_moments_μB": {"Nb": -0.24, "Mo": 0.4, "Fe": 2.57}, "spin_polarisation_at_fermi_level_percent": 10, "list_of_orders": [{"order": "parallel spins", "energy_meV_per_magnetic_atom": 0}, {"order": "spins opposed in 1/4 of the Fe–Fe pairs at 2.42 Å and half at 4.19 Å", "energy_meV_per_magnetic_atom": 37}, {"order": "spins opposed in 1/3 of the Fe–Fe pairs at 2.42 Å and 2/3 at 4.19 Å", "energy_meV_per_magnetic_atom": 127}, {"order": "spins opposed in 2/3 of the Fe–Fe pairs at 2.42 Å and 1/3 at 4.19 Å", "energy_meV_per_magnetic_atom": 224}]}, "structure": {"cell": {"a": 6.839}, "sites": [["Nb", "4a", 0, 0, 0], ["Mo", "4c", 0.25, 0.25, 0.25], ["Fe", "16e", 0.6247, 0.6247, 0.6247]], "relaxed_in": "r²SCAN", "starting_structure": "a calculated one from the Alexandria database"}, "ground_state": {"method": "r²SCAN", "program": "dft", "energy_above_hull_meV_per_atom": 88}, "notes_on_the_results": {"notes": ["By their coarse meshes of k-points, the list's energies can be several meV off.", "This is the lowest state found from nine collinear starts. The list's distances and energies, per Fe, are from rougher runs with fewer k-points, on the structure relaxed from parallel spins. With the two compared states relaxed and with the full k-points, the best other state lies 28 meV per Fe higher. The list leaves out further states, from +85 up."]}}